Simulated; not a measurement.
{"formula": "YPd4Au8", "space_group": "I4/mmm", "property": "optical response and colour of a metal", "method": {"name": "r²SCAN", "program": "dft", "known_error": "In our tests on 21 metals, its reflectance near 633 nm missed the measured one by 4 percentage points in the median, but by 19 to 28 in copper, TiN and AuAl₂, and in an earlier test by 38 in VN."}, "notes": ["The spectrum is that of independent particles, without local fields or spin–orbit coupling. The free electrons' damping isn't calculated, but taken as 0.1 eV. The transitions between bands are smeared by 0.1 eV, and their lifetimes, which would smooth peaks and dips, are left out.", "A reflectance is a flat surface's at normal incidence, and the colour is that of its mirror reflection in daylight. They and ε are means over polarisations. The film is free-standing and has that mean ε, and the sunlight is AM1.5G. The sphere is far smaller than the wavelength, and a value for a range is a mean over photon energy.", "r²SCAN puts the filled d bands of Au too high, so any transitions from them begin too low, in a true metal by some tenths of an eV.", "The lowest plasmon is taken as the first energy at which ε₁ rises through zero with an ε₂ under 2, or under 5 if that zero is sharp."], "structure": {"cell": {"a": 9.162, "c": 5.613}, "sites": [["Y", "2a", 0, 0, 0], ["Pd", "8f", 0.25, 0.25, 0.25], ["Au", "8i", 0.3322, 0, 0], ["Au", "8j", 0.2823, 0.5, 0]], "relaxed_in": "r²SCAN", "starting_structure": "a calculated one from the Alexandria database"}, "values": {"unscreened_plasma_energy_of_free_electrons_eV": 4.65, "least_unscreened_plasma_energy_over_polarisations_eV": 4.15, "polarisation_of_plasmon_and_onset": "across c", "lowest_plasmon_eV": null, "interband_onset_eV": null, "reflectance_percent": {"450 nm": 52, "550 nm": 54, "633 nm": 58, "650 nm": 59}, "permittivity_at_633_nm": {"ε1": -5.1, "ε2": 18}, "interband_ε2": {"0.5 eV": 78, "0.75 eV": 46, "1 eV": 32, "1.25 eV": 22, "1.5 eV": 18, "2 eV": 17, "3 eV": 12, "5 eV": 5.6}, "plasmonic_quality_−ε1/ε2_at_633_nm": 0.29, "colour_CIELAB": {"L*": 79, "a*": 1, "b*": 3, "C*": 3}, "sunlight_absorbed_by_an_opaque_piece_percent": 37, "daylight_through_a_10_nm_film_percent": 27, "width_of_hyperbolic_range_eV": 0.0, "absorption_of_a_small_sphere_in_water_um2_per_um3": {"400 to 700 nm": 19, "700 to 1350 nm": 5.6}, "mean_interband_ε2_from_800_to_2500_nm": 36}, "ground_state": {"method": "r²SCAN", "program": "dft", "energy_above_hull_meV_per_atom": 53, "magnetic_order": "none"}, "notes_on_the_results": {"notes": ["The free electrons' plasma energy is 4.65 eV (4.9 across c and 4.2 along c). The plasmon is given for light polarised across c, where the crystal conducts best. That polarisation's ε₁ first rises through zero at 7.06 eV, but with an ε₂ of 3.3 that is too damped to count as a plasmon. With such a loss a zero counts only if its width is under a fifth of its energy, and this one's width is 4.51 eV. That polarisation has no plasmon up to 24 eV.", "For light polarised across c, the ε₂ of the transitions between bands is already over 1 at 0.3 eV, the lowest energy that is looked at, so no onset is given.", "At 633 nm, depending on the polarisation, it reflects 56% across c and 62% along c, a contrast of 6 points.", "The absorption of a small sphere of it in water has no strong, clear peak between 0.5 and 5 eV, but rises to 87 μm² per μm³ by 5 eV. The sphere's plasmon needs ε₁ near −3.5 and a small ε₂.", "From 7.07 eV to 8 eV, the highest that is looked at, ε₁ is negative for one polarisation and positive for another, and that is the widest of several such stretches. But to count as hyperbolic it has to be larger in size than ε₂ in both, and no such range is 0.05 eV wide. Within that stretch it comes nearest at 7.67 eV, where ε is 0.35 + 3.3i across c and −0.30 + 2.8i along c."]}, "run_times": {"this_property": ["r²SCAN single point with independent-particle optics (13 atoms, 256 k-points, 128-point k-mesh for the optics, 213 bands, k·p interpolation between the k-points): 2.8 min on 4 vCPUs (Intel Xeon)."]}}